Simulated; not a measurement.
{"title": "Diffusion of Ir through NiAl, by Ni vacancies", "series": ["Guests in NiAl, on the Ni site", "Ir in intermetallic compounds, on a host atom's site"], "method": "Plane-wave PAW DFT in our DFT code, in a neutral periodic cell of the ideal crystal, of fixed size, at 0 K, with no zero-point energy or spin–orbit coupling. The learned potential PET-OMat-S 1.0 proposed starting structures, and gives none of the values. r²SCAN relaxed them with quicker settings: a 2×2×2 k-mesh, a smearing of 0.2 eV, coarser grids, larger cores for a host's late metals, and plane waves that fade out around 390 eV. r²SCAN's energies are single points at those structures, on a 6×6×6 mesh (interpolated from a coarser one) with that cutoff at 570 eV and a search for lower electronic and magnetic states, and are extrapolated from a smearing of 0.1 eV to none. PBEsol, RPBE and optB86b-vdW gave single points on the coarse mesh, with spin only where r²SCAN has moments and with those structures stretched to each one's own lattice, and take r²SCAN's correction for the mesh.", "search": "The potential found 7 forms and tried 40 paths between them. r²SCAN then made 7 relaxations, screened the saddles that could matter by single points, and made 4 climbing-image elastic bands, from bent starts. No saddle's vibrations were calculated. The search allows one vacancy, within 5.2 Å of the guest, and at most one host atom on a wrong site, so it leaves out clusters of vacancies. This is diffusion through the perfect lattice, while in a real film grain boundaries are often much faster.", "definitions": "The migration barrier is the highest saddle of the lowest path found on which the guest can travel without end, over the defect's lowest form. The pair has to travel as a whole, so the vacancy must also get round the guest, or leave it and come back. A binding energy is positive where the two attract. The activation energies are the highest saddle over the lone guest on its site, with and without the cost of making the vacancy, and hold at low temperature while few guests are paired. But where a vacancy costs less than the binding energy, most guests on these sites are paired in equilibrium, so the one with equilibrium vacancies counts from the pair, and equals the migration barrier. Clusters aren't allowed for. A guest that prefers another sort of site has to pay that difference too. A removed host atom goes to a reservoir at either of two limits. Each is where the host meets that pure element (face-centred cubic Ni; face-centred cubic Al) or, if that comes first, where the other element's vacancies cost nothing. Each method has its own limits, which are named as in r²SCAN. These are outer bounds, which ignore antisites, the host's other compounds and any that the guest would form. A relaxation volume is by how much the defect would swell a free crystal, and directions are on the conventional cell's three axes.", "known_errors": "Against measurements, the main method's activation energies with equilibrium vacancies, taken at a pure element's chemical potential or midway between the two and not at these records' narrower limits, were 51% off on average (2.25 eV, and at worst 101% too high, for Mo in MoSi₂) for 10 cases in TiC, ZrC, NbC, NiAl, MoSi₂, TiSi₂, CoSi₂ and TiN, and 9 were too high. That misses our mark for the values. The other functionals erred alike. The cell's size and the search's limits explain a part. The rest, which wasn't tested, is probably that real samples are off stoichiometry, and diffuse by clusters of defects or along boundaries. So diffusion in a real film may be many decades faster. The barrier wasn't checked apart from the other terms. In tests, a final mesh 1.6 times as dense moved 9 barriers by 0.01 eV on average (0.4% of their size, and 0.03 eV at most), and 21 vacancies' formation energies by 0.03 eV on average (1.4% of their size, and 0.13 eV at most). Cells of twice the size moved 14 barriers by 0.09 eV on average (3.0% of their size, and 0.39 eV at most), and 12 vacancies' formation energies by 0.07 eV on average (2.3% of their size, and 0.29 eV at most). VASP in our DFT code's place moved 7 barriers by 0.01 eV on average (0.3% of their size, and 0.02 eV at most), and 4 vacancies' formation energies by 0.01 eV on average (0.3% of their size, and 0.02 eV at most). The search can miss a lower path or form. Of 53 routes that a test searched again, twice as hard and with other potentials, 4 ended with a saddle or a resting form over 0.1 eV lower, and 2 with one that much higher, by up to 23% of the barrier. Binding energies are less sure in proportion. The denser mesh moved 7 of them by 0.03 eV on average (9% of their size, and 0.06 eV at most), and the larger cells moved 10 by 0.04 eV (10%, and 0.14 eV at most).", "host": {"name": "NiAl", "structure": "CsCl type", "space_group": "Pm-3m (221)", "r²SCAN lattice constants, Å": [2.864, 2.864, 2.864], "r²SCAN bulk modulus, GPa": 176, "supercell": "108 sites, at least 12.15 Å from their images", "formation energy, eV per atom": {"r²SCAN": -0.67, "PBEsol": -0.67, "RPBE": -0.64, "optB86b-vdW": -0.66}, "r²SCAN mean Bader charges, e": {"Ni": -1.94, "Al": 1.94}, "r²SCAN chemical potentials, in eV from the pure elements'": {"Ni-rich": {"Ni": 0.0, "Al": -1.35}, "Al-rich (where Ni vacancies cost nothing)": {"Ni": -1.06, "Al": -0.29}}}, "values": {"migration barrier, eV": {"r²SCAN": 3.55, "PBEsol": 3.35, "RPBE": 3.14, "optB86b-vdW": 3.26}, "vacancy's formation energy, eV": {"against pure Ni": {"r²SCAN": 1.06, "PBEsol": 1.12, "RPBE": 1.04, "optB86b-vdW": 1.06}, "Ni-rich": {"r²SCAN": 1.06, "PBEsol": 1.12, "RPBE": 1.04, "optB86b-vdW": 1.06}, "Al-rich (where Ni vacancies cost nothing)": {"r²SCAN": 0.0, "PBEsol": 0.0, "RPBE": 0.0, "optB86b-vdW": 0.0}}, "activation energy with equilibrium vacancies, eV": {"Ni-rich": {"r²SCAN": 4.54, "PBEsol": 4.42, "RPBE": 4.12, "optB86b-vdW": 4.27}, "Al-rich (where Ni vacancies cost nothing)": {"r²SCAN": 3.55, "PBEsol": 3.35, "RPBE": 3.14, "optB86b-vdW": 3.26}}, "binding energy of the lowest pair, eV": {"r²SCAN": 0.07, "PBEsol": 0.05, "RPBE": 0.07, "optB86b-vdW": 0.06}, "activation energy at a fixed concentration of vacancies, eV": {"r²SCAN": 3.48, "PBEsol": 3.3, "RPBE": 3.08, "optB86b-vdW": 3.21}, "r²SCAN binding energy of a pair 4.96 Å apart, eV": 0.02, "the path's highest hop that moves the guest": {"in which": "an atom of Al moves 2.4 Å and the guest moves 2.4 Å", "its top over the lowest pair, eV": {"r²SCAN": 3.55, "PBEsol": 3.35, "RPBE": 3.14, "optB86b-vdW": 3.26}}, "directions": "That barrier is for travel in all three dimensions.", "agreement": "r²SCAN, PBEsol, RPBE and optB86b-vdW put the migration barrier from 3.14 to 3.55 eV, a spread of 12% of r²SCAN's value."}, "rates": {"about": "Each is log₁₀ of a rate in s⁻¹, as ν exp(−E/kT) with that functional's energy. ν is 3.7 THz, the frequency in a sine-shaped well of the limiting hop's r²SCAN height, length and mass. That leaves out the entropy and the number of equivalent hops, which can add two or more decades, and an error of 0.1 eV is 0.75 decades at 400 °C.", "one pair's passages over the highest saddle": {"100 °C": {"r²SCAN": -35.4, "PBEsol": -32.7, "RPBE": -29.9, "optB86b-vdW": -31.5}, "400 °C": {"r²SCAN": -14.0, "PBEsol": -12.5, "RPBE": -11.0, "optB86b-vdW": -11.9}, "800 °C": {"r²SCAN": -4.1, "PBEsol": -3.2, "RPBE": -2.2, "optB86b-vdW": -2.8}}}, "the lowest form, in r²SCAN": {"form": "The guest is on a site of Ni, 0.03 Å from its centre. Empty site: Ni (2.9 Å from the guest).", "guest's nearest atoms' distances, Å": {"Al": [2.52, 2.52, 2.52, 2.52, 2.52, 2.52, 2.52, 2.52], "Ni": [2.83, 2.85, 2.85, 2.85, 2.85]}, "guest's Bader charge, e": -3.86, "guest's Bader volume, Å³": 29.0, "guest's moment, μB": 0.0, "relaxation volume, Å³": 1.8, "atoms around the guest (x y z from it, Å)": "Al 1.47 1.47 -1.43; Al -1.47 -1.47 -1.43; Al 1.47 -1.47 -1.43; Al -1.47 1.47 -1.43; Al -1.42 -1.42 1.53; Al 1.42 -1.42 1.53; Al 1.42 1.42 1.53; Al -1.42 1.42 1.53; Ni 0.00 0.00 -2.83; Ni 0.00 2.85 0.05; Ni 2.85 0.00 0.05; Ni 0.00 -2.85 0.05; Ni -2.85 0.00 0.05"}, "the highest saddle, in r²SCAN": {"on a hop in which": "an atom of Al moves 2.4 Å and the guest moves 2.4 Å", "guest's nearest atoms' distances, Å": {"Al": [2.44, 2.46, 2.46, 2.5, 3.12, 3.14, 3.14], "Ni": [2.51, 2.55, 2.55, 2.87, 2.87]}, "guest's moment, μB": 0.0, "relaxation volume, Å³": 4.9, "atoms around the guest (x y z from it, Å)": "Al 1.70 -0.49 1.69; Al 0.61 0.57 -2.31; Al -2.31 0.57 0.61; Al 0.51 -2.39 0.52; Ni -0.87 2.18 -0.87; Ni -0.84 -0.88 2.24; Ni 2.24 -0.88 -0.84; Ni 1.98 1.93 -0.77; Ni -0.78 1.93 1.98; Al -2.18 0.52 -2.17; Al 0.55 -2.19 -2.19; Al -2.19 -2.19 0.56; Ni 2.04 1.97 2.03"}, "path": {"about": "Energies here are r²SCAN's with the quicker settings, over form A, which is the lowest with the final ones. These hops can be repeated without end, and each round advances the guest by 2.03 Å along [1 1 0] on average.", "forms": {"A": {"energy, eV": 0.0, "form": "The guest is on a site of Ni, 0.03 Å from its centre. Empty site: Ni (2.9 Å from the guest)."}, "B": {"energy, eV": 0.05, "form": "The guest is on a site of Ni, 0.02 Å from its centre. Empty site: Ni (4.0 Å from the guest)."}, "C": {"energy, eV": 2.71, "form": "The guest is on a site of Al, 0.1 Å from its centre. Empty or shared site: Ni (2.4 Å from the guest). An atom of Al (2.4 Å from the guest) stands on a site of Ni."}}, "hops": [{"from": "A", "to": "B", "in which": "an atom of Ni moves 2.96 Å", "top, eV": 2.86}, {"from": "B", "to": "C", "in which": "an atom of Al moves 2.4 Å and the guest moves 2.4 Å", "top, eV": 3.57}, {"from": "C", "to": "C", "in which": "an atom of Al moves 2.19 Å and an atom of Al moves 2.19 Å", "top, eV": 3.41}, {"from": "C", "to": "B", "in which": "an atom of Al moves 2.4 Å and the guest moves 2.4 Å", "top, eV": 3.57}, {"from": "B", "to": "A", "in which": "an atom of Ni moves 2.96 Å", "top, eV": 2.86}]}, "run_times": ["r²SCAN relaxation of the perfect supercell, in our DFT code (108 atoms): 32 s on 16 vCPUs (AMD EPYC).", "r²SCAN single points at the full cutoff, on the fine mesh with a search for lower electronic states, and on the coarse mesh, in our DFT code, 6 runs (107 to 108 atoms): 547 to 1,241 s each on 32 vCPUs (AMD EPYC, Intel Xeon).", "single points in PBEsol, RPBE, optB86b-vdW, in our DFT code, 4 runs (107 to 108 atoms): 150 to 924 s each on 8 vCPUs (AMD EPYC, Intel Xeon).", "relaxations of a reference crystal or molecule in each functional, in our DFT code, 8 runs (1 to 2 atoms): 6 to 22 s each on 8 vCPUs (AMD EPYC).", "a search for forms and paths with the learned potential PET-OMat-S 1.0, which only proposes structures (107 atoms): 861 s on 8 vCPUs (AMD EPYC).", "a stretch of the search for the lowest path, which is many r²SCAN relaxations and elastic bands, in our DFT code (107 atoms): 637 s on 16 vCPUs (Intel Xeon).", "r²SCAN single points at the full cutoff, on the fine mesh with a search for lower electronic states, and on the coarse mesh, in our DFT code (107 atoms): 2,428 s on 16 vCPUs (Intel Xeon).", "a search for single sites' forms with the learned potential PET-OMat-S 1.0, which only proposes structures, 2 runs (107 to 108 atoms): 52 to 409 s each on 4 vCPUs (AMD EPYC).", "r²SCAN relaxations of one site, in our DFT code, 2 runs (107 to 108 atoms): 25 to 178 s each on 8 vCPUs (AMD EPYC)."]}